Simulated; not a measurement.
{"material": "amorphous SiO₂/largely crystalline HfO₂ with an oxide layer of Ho, at 10.9×10¹⁴ cations/cm²", "family": "thinner and thicker dipole layers between amorphous silica and largely crystalline hafnia", "design": {"dopant": "Ho", "codopant": null, "share": 50, "cations": 12}, "added_cations_1e14_per_cm2": {"Ho": 10.88}, "method": "Learned potentials made this structure. NEP89 quenched the two films, and PET-MAD relaxed them, and then, with every mass set to 25 u, melted the middle of the stack at 5000 K, held it at 3200 K for 4.5 ps, cooled it to 1400 K in 9 ps and then to 100 K, and relaxed it. r²SCAN in our DFT code at 500 eV (PAW, Γ point, dipole correction) then relaxed it for up to 12 steps, towards 0.12 eV/Å. Atoms tagged 0 stayed where the potentials put them, and those tagged 2 moved as one body. The undoped stacks' and crystalline oxides' values were calculated beforehand in our DFT code, with the same PAW files. A threshold shift is the vacuum step of a blank, which is the same stack with a layer of HfO₂, less this stack's. The learned potential is poor for open 4f shells, so it melted Y in place of Ho, and only the DFT relaxation tells the two apart. There Ho is trivalent, with its 4f electrons held in the core, so their levels are left out of the gap. The blank's layer has as many cations as this one. What HSE06 adds to the blank is taken from a blank with eight. No cell was tested for whether bonds still join the silica to the hafnia.", "check_against_measurements": "At this dose the method failed its check. With La, Al and Y, mean shifts from the blank were 0.37 V off, where predicting no shift gives 0.29, though the three came out in the measured order. From the stack with no layer, which wasn't the check's zero, they were 0.20 V off. The measured values were interpolated or scaled from other doses, and the other elements and quantities are unchecked at this one. No measured shift was compared for Ho.", "limits": "There is no silicon channel, gate metal or fixed charge, and the layer was put at the interface by hand. The potentials have no explicit long-range electrostatics. PET-MAD's energies favour large dipoles more than r²SCAN's do, so it probably exaggerates differences between layers. The slab's free faces can set its gap. The melt's height is fixed by an assumed volume for each oxide, which the added thickness mostly repeats.", "note": "This is one small glass. Its step scatters from glass to glass by 0.6 to 1.2 V, depending on the layer, so only the mean of many is a prediction. A state's shares are as our DFT code divides it among the atoms, and another division would give other shares.", "caution": "Some of these results are doubtful; see the notes after them.", "zero_of_the_shifts": "The blank only adds HfO₂ to HfO₂, which should shift nothing, yet its vacuum step lies 0.41 ± 0.05 V from that of the stack with no layer, for an unknown cause. So the zero of these shifts is unsure by about that much, and those from the blank were mostly more negative than the measured ones.", "threshold_shift_of_all_cells_V": {"mean": -0.715, "standard_error": 0.075, "cells": 128, "mean_from_the_stack_with_no_layer": -0.305}, "r2SCAN": {"vacuum_step_hafnia_less_silica_eV": -0.63, "slab_gap_eV": 3.914, "highest_filled_state_shares": {"Si": 0.0, "O": 0.96, "Hf": 0.04, "Ho": 0.0}, "lowest_empty_state_shares": {"Si": 0.03, "O": 0.57, "Hf": 0.2, "Ho": 0.2}, "threshold_shift_V": -1.027, "largest_force_left_eV_per_angstrom": 0.11, "dopants": {"Ho": {"effective_coordination_number": 5.02, "oxygen_bond_angstrom": 2.242, "share_of_its_oxygens_on_Si": 0.36, "share_of_its_oxygens_on_Hf": 0.69}}, "Si_O_Si_bridges": 41, "oxygens_on_one_Si": 14, "O_O_bonds": 0}, "structure_from_the_learned_potentials": {"cell_angstrom": [10.5, 10.5, 30.0], "elements": "Si O Si Si Si O O O O Si O O Si O O O O O Si O O Si O O Si Si O Si O Si O O O O Si O O Si O Si O O O Si Si O Si Si Si O Si O O O Si O O O O O O O O Si O O O O O Si O O Hf O Hf O O O O O O Hf O O O Hf Hf O Hf O O Hf Hf Hf O O Hf O Hf O O Hf Hf Hf O Hf O O O Hf O O Hf Hf Hf O O O O O O Hf O O Hf O O O O O O O O O O Hf O O Hf Hf O O O O O Ho Ho Ho O O O Ho O O O Ho O Ho O O O O Ho Ho Ho O O Ho O Ho O O O Ho", "tags": "000010011100010000011100110110011101101110000110110000111001101111001000221212122212212122222111211121122122221122122121122111222221111112111111111111111111111111111111111111", "positions_angstrom": [[8.664, 9.329, 6.299], [10.185, 8.838, 6.238], [7.684, 6.596, 6.152], [7.259, 2.282, 8.578], [7.695, 7.901, 11.741], [2.057, 10.131, 6.22], [5.978, 1.662, 7.784], [2.44, 5.795, 11.34], [3.99, 9.679, 12.464], [2.749, 2.35, 9.198], [9.453, 3.037, 5.305], [3.985, 9.291, 7.695], [4.941, 5.082, 6.325], [10.074, 10.199, 9.906], [10.035, 4.465, 7.554], [1.264, 8.725, 8.284], [8.048, 9.364, 7.819], [1.68, 3.224, 8.351], [7.469, 8.053, 8.619], [0.837, 2.977, 13.082], [3.654, 7.444, 9.82], [3.531, 3.041, 16.582], [6.226, 5.941, 5.809], [8.746, 0.332, 5.689], [5.217, 4.328, 9.241], [3.953, 6.403, 11.039], [8.416, 2.32, 7.463], [9.148, 0.94, 10.588], [4.13, 3.156, 9.363], [5.539, 1.998, 6.238], [4.389, 0.881, 5.968], [0.458, 7.604, 10.433], [1.932, 9.601, 10.851], [7.769, 1.209, 9.704], [3.386, 0.126, 7.01], [9.856, 2.39, 10.558], [0.389, 5.0, 9.962], [2.026, 5.938, 6.173], [8.978, 8.284, 12.673], [5.32, 10.131, 11.516], [6.731, 3.696, 9.221], [6.88, 1.986, 5.316], [7.811, 8.13, 5.551], [4.512, 8.522, 8.996], [0.859, 4.606, 8.468], [8.833, 0.61, 12.148], [2.137, 2.243, 12.328], [1.22, 8.806, 6.662], [0.879, 6.164, 10.98], [5.0, 5.282, 10.533], [9.922, 4.499, 5.925], [8.8, 5.603, 5.53], [1.813, 5.718, 7.774], [5.887, 7.891, 8.478], [2.318, 9.727, 12.424], [1.206, 6.423, 15.248], [6.479, 9.038, 12.13], [4.932, 5.23, 7.929], [3.539, 5.602, 5.707], [2.187, 2.074, 10.706], [2.48, 1.851, 17.095], [0.9, 5.006, 5.409], [4.951, 9.706, 10.028], [0.763, 9.095, 9.812], [7.953, 8.079, 10.153], [7.255, 6.396, 12.082], [4.967, 3.49, 6.014], [1.839, 7.519, 5.92], [4.284, 9.67, 15.739], [8.409, 1.913, 5.892], [7.998, 6.759, 7.767], [3.024, 1.074, 8.253], [6.157, 5.372, 23.169], [7.269, 3.622, 22.878], [8.015, 4.029, 16.917], [9.99, 0.119, 22.681], [6.506, 7.495, 17.841], [7.599, 1.872, 24.692], [3.631, 2.278, 19.941], [4.79, 1.869, 24.644], [9.989, 3.614, 22.677], [3.493, 0.119, 24.268], [4.756, 2.205, 15.844], [2.021, 0.118, 22.876], [7.27, 0.124, 22.879], [7.926, 7.255, 16.344], [0.905, 1.869, 23.158], [5.989, 5.028, 21.054], [0.907, 8.869, 23.16], [2.348, 8.87, 24.69], [2.348, 1.872, 24.684], [8.745, 3.619, 24.266], [0.907, 5.368, 23.159], [9.89, 6.94, 20.526], [8.531, 8.307, 20.03], [2.87, 7.68, 17.665], [6.158, 8.873, 23.167], [8.103, 0.185, 19.068], [5.709, 0.435, 16.387], [7.015, 3.954, 18.563], [4.741, 0.122, 22.684], [6.915, 9.073, 19.095], [10.239, 7.072, 13.999], [8.744, 0.121, 24.267], [7.601, 5.37, 24.695], [6.965, 5.442, 13.851], [10.042, 1.87, 24.637], [4.791, 5.37, 24.643], [2.019, 7.119, 22.877], [6.154, 1.872, 23.168], [9.88, 0.62, 15.426], [5.472, 0.111, 18.458], [3.493, 7.118, 24.269], [3.491, 3.619, 24.268], [4.739, 0.516, 20.354], [9.988, 7.118, 22.677], [4.791, 8.869, 24.64], [0.903, 1.799, 20.954], [2.348, 5.369, 24.689], [9.508, 8.279, 15.426], [5.194, 4.566, 13.972], [8.747, 7.119, 24.268], [7.601, 8.875, 24.694], [7.547, 1.959, 16.722], [10.455, 3.666, 20.557], [0.946, 5.398, 21.119], [4.74, 7.119, 22.684], [10.043, 5.367, 24.634], [4.74, 3.619, 22.685], [2.02, 3.621, 22.872], [10.043, 8.864, 24.636], [6.909, 7.541, 14.622], [0.168, 0.601, 18.417], [2.903, 10.276, 19.721], [7.586, 3.591, 13.228], [8.91, 0.625, 17.251], [8.912, 5.072, 20.434], [7.269, 7.123, 22.884], [1.927, 1.549, 19.1], [7.308, 3.631, 20.451], [7.566, 9.633, 16.742], [0.63, 8.7, 20.994], [8.911, 2.383, 20.377], [9.052, 5.827, 17.311], [3.992, 4.156, 17.635], [3.934, 4.376, 20.634], [0.684, 5.31, 17.332], [4.614, 6.273, 17.561], [1.97, 0.728, 12.988], [4.345, 6.891, 12.506], [5.826, 9.257, 20.752], [5.073, 8.409, 14.065], [8.942, 5.722, 14.487], [6.446, 0.379, 14.486], [3.945, 6.9, 15.27], [2.375, 8.35, 15.8], [5.603, 1.146, 11.777], [8.472, 10.078, 14.006], [3.429, 3.001, 12.898], [3.794, 6.235, 19.626], [9.995, 3.446, 16.484], [2.511, 3.818, 15.532], [5.591, 2.406, 13.521], [9.736, 0.103, 20.465], [3.186, 5.252, 13.901], [6.811, 5.348, 16.017], [1.71, 8.638, 13.462], [9.491, 3.722, 12.106], [0.083, 5.8, 12.331], [0.826, 2.252, 15.323], [0.581, 6.853, 18.935], [6.108, 1.967, 21.012], [1.084, 3.571, 18.898], [2.424, 7.932, 19.755]]}, "structure_after_r2SCAN": {"cell_angstrom": [10.5, 10.5, 30.0], "elements": "Si O Si Si Si O O O O Si O O Si O O O O O Si O O Si O O Si Si O Si O Si O O O O Si O O Si O Si O O O Si Si O Si Si Si O Si O O O Si O O O O O O O O Si O O O O O Si O O Hf O Hf O O O O O O Hf O O O Hf Hf O Hf O O Hf Hf Hf O O Hf O Hf O O Hf Hf Hf O Hf O O O Hf O O Hf Hf Hf O O O O O O Hf O O Hf O O O O O O O O O O Hf O O Hf Hf O O O O O Ho Ho Ho O O O Ho O O O Ho O Ho O O O O Ho Ho Ho O O Ho O Ho O O O Ho", "tags": "000010011100010000011100110110011101101110000110110000111001101111001000221212122212212122222111211121122122221122122121122111222221111112111111111111111111111111111111111111", "positions_angstrom": [[8.664, 9.329, 6.299], [10.185, 8.838, 6.238], [7.684, 6.596, 6.152], [7.259, 2.282, 8.578], [7.726, 7.995, 11.68], [2.057, 10.131, 6.22], [5.978, 1.662, 7.784], [2.442, 5.804, 11.33], [4.02, 9.751, 12.397], [2.761, 2.357, 9.18], [9.453, 3.037, 5.305], [3.985, 9.291, 7.695], [4.941, 5.082, 6.325], [10.088, 10.222, 9.883], [10.035, 4.465, 7.554], [1.264, 8.725, 8.284], [8.048, 9.364, 7.819], [1.68, 3.224, 8.351], [7.469, 8.053, 8.619], [0.869, 2.996, 12.997], [3.626, 7.439, 9.772], [3.61, 3.103, 16.397], [6.226, 5.941, 5.809], [8.746, 0.332, 5.689], [5.222, 4.33, 9.236], [3.946, 6.423, 10.997], [8.416, 2.32, 7.463], [9.172, 0.979, 10.539], [4.139, 3.159, 9.346], [5.539, 1.998, 6.238], [4.389, 0.881, 5.968], [0.488, 7.626, 10.443], [1.956, 9.65, 10.807], [7.768, 1.199, 9.684], [3.386, 0.126, 7.01], [9.866, 2.434, 10.429], [0.389, 5.012, 9.951], [2.026, 5.938, 6.173], [9.022, 8.374, 12.585], [5.34, 10.214, 11.448], [6.736, 3.701, 9.214], [6.88, 1.986, 5.316], [7.811, 8.13, 5.551], [4.512, 8.522, 8.996], [0.859, 4.606, 8.468], [8.875, 0.724, 12.108], [2.179, 2.27, 12.283], [1.22, 8.806, 6.662], [0.882, 6.171, 10.966], [4.99, 5.288, 10.519], [9.922, 4.499, 5.925], [8.8, 5.603, 5.53], [1.813, 5.718, 7.774], [5.887, 7.891, 8.478], [2.356, 9.774, 12.374], [1.307, 6.472, 15.095], [6.515, 9.133, 12.042], [4.932, 5.23, 7.929], [3.539, 5.602, 5.707], [2.203, 2.067, 10.676], [2.605, 1.83, 16.798], [0.9, 5.006, 5.409], [4.95, 9.719, 9.989], [0.773, 9.116, 9.805], [8.024, 8.156, 10.106], [7.259, 6.489, 11.937], [4.967, 3.49, 6.014], [1.839, 7.519, 5.92], [4.27, 9.751, 15.514], [8.409, 1.913, 5.892], [7.998, 6.759, 7.767], [3.024, 1.074, 8.253], [6.276, 5.431, 22.735], [7.387, 3.682, 22.445], [8.056, 4.058, 16.609], [10.109, 0.179, 22.247], [6.639, 7.539, 17.557], [7.718, 1.932, 24.259], [3.736, 2.216, 19.566], [4.909, 1.929, 24.211], [10.108, 3.674, 22.243], [3.611, 0.179, 23.834], [4.802, 2.307, 15.567], [2.139, 0.178, 22.442], [7.389, 0.184, 22.445], [8.064, 7.252, 16.099], [1.024, 1.928, 22.724], [6.185, 5.095, 20.637], [1.026, 8.929, 22.726], [2.467, 8.93, 24.256], [2.466, 1.931, 24.25], [8.863, 3.679, 23.832], [1.026, 5.428, 22.725], [10.07, 6.985, 20.06], [8.722, 8.38, 19.575], [3.334, 7.938, 17.547], [6.276, 8.933, 22.733], [8.182, 0.262, 18.755], [5.733, 0.524, 16.124], [7.045, 3.959, 18.229], [4.86, 0.182, 22.251], [7.028, 9.13, 18.764], [10.351, 7.204, 13.881], [8.863, 0.181, 23.834], [7.72, 5.43, 24.261], [6.984, 5.527, 13.682], [10.161, 1.93, 24.203], [4.91, 5.43, 24.209], [2.138, 7.179, 22.443], [6.273, 1.932, 22.734], [9.926, 0.665, 15.16], [5.572, 0.128, 18.152], [3.612, 7.178, 23.835], [3.609, 3.679, 23.834], [4.836, 0.526, 20.033], [10.106, 7.178, 22.243], [4.91, 8.928, 24.206], [1.024, 1.817, 20.558], [2.466, 5.429, 24.255], [9.619, 8.366, 15.31], [5.222, 4.66, 13.781], [8.866, 7.179, 23.834], [7.72, 8.935, 24.26], [7.53, 2.033, 16.36], [10.624, 3.708, 20.139], [1.059, 5.486, 20.678], [4.858, 7.179, 22.25], [10.161, 5.427, 24.2], [4.858, 3.679, 22.251], [2.138, 3.681, 22.438], [10.162, 8.924, 24.202], [6.957, 7.653, 14.445], [0.276, 0.602, 18.047], [3.012, 10.246, 19.436], [7.646, 3.681, 13.137], [8.95, 0.77, 16.967], [9.084, 5.113, 19.977], [7.388, 7.182, 22.45], [2.043, 1.465, 18.788], [7.504, 3.675, 20.089], [7.621, 9.798, 16.391], [0.76, 8.737, 20.57], [9.086, 2.424, 19.903], [9.134, 5.791, 17.091], [4.171, 4.131, 17.487], [4.237, 4.275, 20.117], [0.757, 5.236, 17.001], [4.798, 6.307, 17.318], [2.003, 0.764, 12.968], [4.348, 6.975, 12.43], [5.969, 9.255, 20.422], [5.097, 8.47, 13.947], [8.957, 5.919, 14.413], [6.393, 0.424, 14.214], [4.006, 6.931, 15.153], [2.491, 8.367, 15.767], [5.579, 1.248, 11.617], [8.436, 10.111, 13.922], [3.452, 3.046, 12.849], [3.917, 6.171, 19.304], [10.027, 3.374, 16.219], [2.526, 3.953, 15.468], [5.635, 2.494, 13.359], [9.865, 0.078, 20.062], [3.212, 5.321, 13.82], [6.824, 5.417, 15.806], [1.736, 8.659, 13.372], [9.545, 3.696, 12.038], [0.072, 5.793, 12.298], [0.935, 2.187, 15.163], [0.82, 6.919, 18.472], [6.207, 2.052, 20.589], [1.239, 3.58, 18.496], [2.628, 7.866, 19.531]]}, "notes_on_the_results": {"known_limit": "Where our DFT code holds a lanthanide's 4f shell in the core, it uses pslibrary's PAW files with an added f projector. That projector was set by agreement with VASP, so a repeat in VASP isn't wholly independent. "}, "run_times": ["melt and quench of 2 cells with the learned potential PET-MAD, 64 runs (174 atoms): 2,765 to 5,926 s each on 4 vCPUs (AMD EPYC, Intel Xeon).", "r²SCAN relaxation in our DFT code, 128 runs (174 atoms): 174 to 1,104 s each on 16 vCPUs (AMD EPYC, Intel Xeon).", "HSE06 single point in our DFT code, 4 runs (174 atoms): 585 to 1,023 s each on 16 vCPUs (AMD EPYC, Intel Xeon)."]}